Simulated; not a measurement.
{"formula": "Cs2KMn(CN)6", "space_group": "P2_1/c", "property": "orbital make-up of the electronic states", "method": {"name": "r²SCAN, with Löwdin's projections of the states", "program": "our DFT code", "known_error": "In our tests on 61 crystals, our DFT code and VASP agreed within 0.05 eV on a centre and 1 point on a share nine times in ten, but another choice of orbitals often changes a share by 10 to 60% of itself, and typically moves a centre by 0.1 eV, or by 0.3 for an early metal's d and 0.7 for a metal's p."}, "notes": ["Our DFT code projects the states on free atoms' orbitals, made orthogonal by Löwdin's method, and our own script averages over energy, so counts and shares are approximate.", "A shell's centre is the mean energy of the middle 80% of its filled states, over all its element's atoms, and its marks are the means around their 10% and 90% points. Its count includes its share of the bonds, so a formally empty shell has one too.", "What a shell has below the lowest energy that is counted, as in the 2s bands of N, O and F, is left out, so its count can be short.", "Energies are from the valence-band top, and states are counted down to −12 eV, or −17 for Cs 5p and K 3p. A shell may have gaps between its marks, so its centre is a mean and needn't be a level. Weight in a distant band can pull a mark far out, and the centre too.", "The shares of the highest filled and the lowest empty state are means over any states that are degenerate with them. Those within 0.3 eV can differ, since a flatter band nearby can outweigh that state.", "The rest of the states lies in shells that aren't named, such as most elements' outer s, or in no orbital, as between the atoms. Most metals' empty p shells aren't projected on, so their neighbours' counts and shares take in part of that weight.", "The empty d shell of Cs isn't projected on, so the other atoms' shares take in part of that weight.", "These states are calculated without spin–orbit coupling, which would split Cs 5p.", "The remaining notes are on the crystal's structure and ground state.", "r²SCAN can choose the wrong magnetic order, or give one to a crystal that really has none."], "caution": "The crystal's structure or ground state is in some doubt; see the notes after the results.", "values": {"filled_shells": {"Cs 5p": {"electrons_per_atom": 6.0, "centre_eV": -7.77, "lower_mark_eV": -7.8, "upper_mark_eV": -7.3}, "K 3p": {"electrons_per_atom": 6.0, "centre_eV": -12.3, "lower_mark_eV": -12.3, "upper_mark_eV": -12.3}, "Mn 3d": {"electrons_per_atom": 5.5, "centre_eV": -3.04, "lower_mark_eV": -6.3, "upper_mark_eV": -0.3}, "C 2p": {"electrons_per_atom": 2.5, "centre_eV": -4.13, "lower_mark_eV": -6.9, "upper_mark_eV": -2.9}, "N 2p": {"electrons_per_atom": 3.6, "centre_eV": -3.62, "lower_mark_eV": -5.4, "upper_mark_eV": -2.6}}, "shares_within_0.3_eV_of_the_valence_band_top_percent": {"Mn 3d": 75, "N 2p": 23, "C 2p": 1, "the rest": 1}, "shares_within_0.3_eV_of_the_conduction_band_bottom_percent": {"Mn 3d": 69, "N 2p": 25, "C 2p": 3, "the rest": 2}, "shares_of_the_highest_filled_state_percent": {"Mn 3d": 75, "N 2p": 24, "C 2p": 1, "the rest": 1}, "shares_of_the_lowest_empty_state_percent": {"Mn 3d": 68, "N 2p": 25, "C 2p": 4, "the rest": 3}, "other_spins_edge_below_the_valence_band_top_eV": 1.12, "other_spins_edge_above_the_conduction_band_bottom_eV": 2.5, "top_and_bottom_have_opposite_spins": false}, "structure": {"cell": {"a": 7.67, "b": 8.234, "c": 13.417, "beta": 123.38}, "sites": [["Cs", "4e", 0.2164, 0.0755, 0.7438], ["K", "2a", 0, 0, 0], ["Mn", "2d", 0.5, 0, 0.5], ["C", "4e", 0.2581, 0.1283, 0.4673], ["C", "4e", 0.3299, 0.7002, 0.9554], ["C", "4e", 0.4082, 0.0228, 0.3317], ["N", "4e", 0.1121, 0.2033, 0.4454], ["N", "4e", 0.2263, 0.6838, 0.4273], ["N", "4e", 0.3546, 0.0395, 0.2325]], "relaxed_in": "r²SCAN", "starting_structure": "a measured one from the Crystallography Open Database"}, "ground_state": {"method": "r²SCAN", "program": "our DFT code", "energy_above_hull_meV_per_atom": 135, "magnetic_order": "ferromagnetic", "kind_of_order_is_decided_in_this_method": false}, "notes_on_the_results": {"notes": ["The highest energy at which Cs 5p holds most of the states is −7.68 eV, and the next band begins 1.20 eV above that. The highest energy at which K 3p holds most of the states is −12.28 eV, and the next band begins 3.55 eV above that.", "The remaining notes are on the crystal's structure and ground state.", "The magnetic order is undecided, since the lowest states are too close to rank with confidence. The spins lie 7.7 Å or more apart and hardly couple, so they would be paramagnetic at all but the lowest temperatures.", "Without a U, the gap in r²SCAN of a compound with moments on an open d shell can be several times too narrow."]}, "run_times": {"this_property": ["Our DFT code, r²SCAN single point with density of states (32 atoms, 48 k-points, 280-point k-mesh for the density of states, spin-polarised): 3.7 min on 16 vCPUs (AMD EPYC)."]}}